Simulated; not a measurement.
{"formula": "KHgAuSe2", "space_group": "P2/c", "property": "refractive index and optical absorption", "method": {"name": "r²SCAN+rVV10 by independent particles, moved to HSE06's gap, without excitons, local fields, phonons or spin–orbit coupling", "program": "dft", "known_error": "In our tests on 54 crystals with direct gaps over 1.2 eV, it missed the refractive index measured below the gap by 3% on average, while Abbe numbers were about a quarter too high, and absorption near the edge was often only half the measured."}, "notes": ["If p, d or f levels of Hg and Au form a band edge, spin–orbit coupling mixes them, which can brighten a weak or forbidden transition, though not one that parity forbids, and can shrink the spread between polarisations.", "The onsets share the error of HSE06's gap. In our tests on 150 semiconductors to which it gave 1 to 4 eV, HSE06 missed the measured gap by 0.3 eV on average, and was up to about 1 eV too narrow in ionic ones.", "Coordinates of k are in the reciprocal axes of the conventional cell.", "The remaining notes are on the crystal's structure and ground state.", "The gap in r²SCAN+rVV10 is typically 20 to 30% too narrow, by our tests."], "structure": {"cell": {"a": 6.861, "b": 5.669, "c": 7.539, "beta": 105.8}, "sites": [["K", "2e", 0, 0.3069, 0.25], ["Hg", "2f", 0.5, 0.0157, 0.25], ["Au", "2b", 0.5, 0.5, 0], ["Se", "4g", 0.2462, 0.1919, 0.9417]], "relaxed_in": "r²SCAN+rVV10", "starting_structure": "a calculated one from the Alexandria database"}, "values": {"refractive_index_at_long_wavelengths": 2.52, "electronic_permittivity": 6.37, "refractive_index_at_589_nm": 2.79, "refractive_index_at_589_nm_by_polarisation": {"at 27° from a": 2.69, "along b": 2.69, "at 43° from c": 3.0}, "birefringence_at_long_wavelengths": 0.176, "birefringence_at_589_nm": 0.308, "abbe_number": null, "onset_of_direct_absorption_at_1_per_μm_eV": 2.63, "onset_above_band_gap_eV": 0.63, "onset_of_direct_absorption_at_10_per_μm_eV": 2.82, "direct_absorption_at_589_nm_per_μm": 0, "efficiency_of_an_ideal_solar_cell_0.5_μm_thick_by_direct_absorption_percent": 7.3}, "ground_state": {"method": "r²SCAN+rVV10", "program": "dft", "energy_above_hull_meV_per_atom": 31, "magnetic_order": "none"}, "notes_on_the_results": {"notes": ["Every transition is moved up by 0.62 eV, which makes the least direct gap 2.60 eV, as in HSE06. The band gap in HSE06 is 1.99 eV, and without phonons nothing is absorbed between the two.", "The transition across r²SCAN+rVV10's least direct gap, at a point near k = (0.44, 0.5, −0.33), is weak: its Kane energy 2|p|²/m is 0.46 eV, as a mean over polarisations. The first transition at that point whose mean Kane energy is 1 eV or more lies 0.49 eV higher.", "Some polarisation reaches 1 per μm at 2.60 eV, and at 2.77 eV all of them do, a spread of 0.17 eV. The first polarisation lies along b and the last at 27° from c, 90° apart.", "Up to 10 eV, the mean ε₂, smoothed by 0.1 eV, has peaks of 6.1 at 3.4 eV and 8.6 at 6.0 eV.", "The mean index rises by 0.3631 from 656 to 486 nm, for an Abbe number of 4.9, which doesn't count, since the crystal absorbs at or near those wavelengths.", "Sunlight (AM1.5G) offers 14.7 mA/cm² above the band gap of 1.99 eV, of which a film 500 nm thick on a mirror, with no reflection at its front, absorbs 4.8 by direct transitions. With only the radiative loss of a perfect absorber with that gap, a film's efficiency would be 7.3%. With so indirect a gap a real film also absorbs with a phonon's help, as silicon does, and could be far more efficient."]}, "run_times": {"this_property": ["HSE06 single point with band energies (10 atoms, 54 k-points, bands at 9 k-points): 18 s on 16 vCPUs (AMD EPYC).", "r²SCAN+rVV10 single point with independent-particle optics (10 atoms, 60 k-points, 30-point k-mesh for the optics, 131 bands, k·p interpolation between the k-points): 32 s on 4 vCPUs (AMD EPYC).", "r²SCAN+rVV10 single point with independent-particle optics (10 atoms, 60 k-points, 1 k-point for the optics, 19 empty bands): 17 s on 4 vCPUs (AMD EPYC).", "Together these used 8.1 vCPU-minutes."]}}